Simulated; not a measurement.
{"formula": "TmCd", "space_group": "Pm-3m", "property": "the elastic constants, and the bulk, shear and Young's moduli", "method": {"name": "small strains, starting from the crystal as relaxed in LAK", "program": "VASP 6.6.1", "run_in": "LAK", "as_run": ["VASP strained the relaxed crystal, in LAK."], "in_general": "The cell is strained slightly along each independent direction, its atoms are relaxed, and the elastic constants are read from the stresses, in the ground state's own method and magnetic order. The moduli are Hill's means for a dense polycrystal at 0 K. They say how a perfect crystal gives at first, and nothing of when it yields or breaks. Our DFT code, VASP or ABINIT gives the forces and stresses, and our own scripts fit the constants to them. Outside our DFT code they also relax the atoms, and they correct VASP's stress for its cutoff.", "caveats": ["Our PAW files hold the 4f electrons of Tm in the core, as those of a trivalent ion, so its 4f moments and levels are left out unless a method treats that shell by name."]}, "notes": ["VASP strained the relaxed crystal, in LAK."], "structure": {"cell": {"a": 3.745}, "sites": [["Tm", "1a", 0, 0, 0], ["Cd", "1b", 0.5, 0.5, 0.5]], "relaxed_in": "LAK", "starting_structure": "a measured one from the Crystallography Open Database"}, "values": {"bulk_modulus_in_GPa": 61, "shear_modulus_in_GPa": 32, "Young's_modulus_in_GPa": 82}, "notes_on_the_results": {"notes": ["Elastic constants in GPa (atoms relaxed under strains of about 2%): C₁₁ = 82.6, C₁₂ = 50.1, C₄₄ = 50.5.", "A polycrystal, by Hill's mean: bulk modulus 61.0 GPa, shear modulus 32.1 GPa, Young's modulus 81.9 GPa, Poisson's ratio 0.28."]}, "run_times": {"this_calculation": ["The learned potential PET-OMat, finite-difference Hessian to precondition DFT's relaxation, 2 runs (2 atoms): 1 s each on 4 vCPUs (Intel Xeon).", "VASP, LAK relaxation in a fixed cell for the elastic constants, 2 runs (2 atoms, 22×22×22 k-mesh, 1 step): 5.1 to 5.5 min each on 16 vCPUs.", "Together these used 2.8 vCPU-hours."]}}